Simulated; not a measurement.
{"formula": "ZrRu4Zn2Ge", "space_group": "P4/mmm", "property": "magnetocrystalline anisotropy and orbital moments", "method": {"name": "r²SCAN with spin–orbit coupling, in the projected form, by second variation, summed by tetrahedra, without the spins' canting", "program": "dft", "known_error": "On 20 ferromagnetic metals in our tests, given their measured structures and orders, it had the measured easy direction for 16 and the anisotropy constant within a factor of two for 10, but another order can reverse its sign. r²SCAN has no unique form for spins that can tilt. On 60 random magnets with small cells, in the DFT code but with smearing, older PAW data and coarser k-meshes, the spin–orbit part in its multicollinear form, which we trust less, differed from the projected form's by a median of 21%, and had the other sign for 6."}, "notes": ["The anisotropy is for 0 K, and includes the dipolar energy. We haven't tested the orbital moments against measurements."], "caution": "Some of these results are doubtful; see the notes after them.", "structure": {"cell": {"a": 4.316, "c": 6.167}, "sites": [["Zr", "1a", 0, 0, 0], ["Ru", "4i", 0, 0.5, 0.2707], ["Zn", "1b", 0, 0, 0.5], ["Zn", "1c", 0.5, 0.5, 0], ["Ge", "1d", 0.5, 0.5, 0.5]], "relaxed_in": "r²SCAN", "starting_structure": "a calculated one from the Open Quantum Materials Database"}, "values": {"anisotropy_constant_MJ_per_m3": -0.072, "anisotropy_energy_meV_per_magnetic_atom": -0.013, "easy_plane_at_right_angles_to": "c", "direction_is_clear_of_the_k_point_error": false, "spin_magnetisation_T": 0.12, "orbital_moments_μB": {"spins along c": {"Zr": -0.004, "Ru": 0.034}, "spins along a": {"Zr": -0.002, "Ru": 0.034}}}, "ground_state": {"method": "r²SCAN", "program": "dft", "energy_above_hull_meV_per_atom": 98, "magnetic_order": "ferromagnetic", "kind_of_order_is_decided_in_this_method": false}, "notes_on_the_results": {"notes": ["Spin–orbit coupling is added to the collinear state by second variation. In r²SCAN the spin moments within atomic spheres are Zr −0.05, Ru 0.30 μB.", "The spins come out lying in the plane at right angles to c. Along c they cost 0.0129 meV per magnetic atom more, so K = −0.072 MJ/m³, to within about 0.057 from the k-points and how they are summed. K is too near its error, so which direction is easier isn't settled.", "In meV per magnetic atom, the energy along a less that along c is made of −0.0035 from spin–orbit coupling in second variation with smearing, −0.0094 from removing the smearing and +0.0000 from the dipolar fields between the atoms (without a sample's shape). Half the change in each element's spin–orbit energy is Zr +0.0011, Ru +0.0046, Zn −0.0026, Ge −0.0017. That splits what two elements cause together equally between them, and would add up to the first part if second order were exact. Here the shares add up to +0.0014, which is far from it, so they are at best a rough guide to which element causes the anisotropy.", "Orbital moments are means over a site's atoms, projected on orthogonalised (Löwdin) atomic orbitals, in second variation, and positive where parallel to the atom's spin.", "The anisotropy field 2|K|/M would be 1.53 T, but no field, magnetic hardness or energy product is given as a value, since K's sign isn't settled.", "The dipolar part is summed over the spin density of the run without spin–orbit coupling. It leaves out each atom's field on itself, taking an atom to be all the points that lie nearest to it.", "In its projected form, r²SCAN sees the spin density only along the direction that is being tested, so a tilt of the spins away from that direction has no exchange field. Symmetry lets the spins cant when they lie along some of these directions. The projected form leaves out the energy of that canting, which can exceed the whole anisotropy, and reverse its sign.", "By the DFT code's own check, second variation's spin–orbit part may be off even in sign, through terms of higher order in the coupling or too coarse a k-mesh.", "The finest k-mesh has 3,456 points. The directions' energies are summed on it by tetrahedra, which have no smearing but converge more slowly with the k-mesh. The density, the spin and orbital moments and the elements' shares have a Gaussian smearing of 0.1 eV. The PAW data and the cutoff, of 495 eV, are the defaults of the DFT code.", "The remaining notes are on the crystal's structure and ground state.", "The magnetic order is undecided, since the lowest states are too close to rank with confidence. DFT often gives a metal weak moments that the real one lacks, so this one's may not be real."]}, "run_times": {"this_property": ["r²SCAN single point (8 atoms, 432 k-points, spin-polarised): 28 s on 4 vCPUs (Intel Xeon).", "NumPy and SciPy, dipolar sum over the spin density: 4 s on 4 vCPUs (Intel Xeon).", "r²SCAN single point with force-theorem magnetic anisotropy, continued from the converged state (8 atoms, 432 k-points, 3,456-point k-mesh for the non-self-consistent bands, spin-polarised): 6.2 min on 4 vCPUs (Intel Xeon).", "Together these used 27 vCPU-minutes."]}}